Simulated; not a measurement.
{"formula": "GaAlO3", "space_group": "Pna2_1", "property": "point defect", "of": {"defect": "N on O's site", "site": ["O", "4a", 0.0175, 0.6793, 0.0592]}, "method": {"name": "HSE06 supercell at one k-point, with the atoms held where r²SCAN left them after a search in PBEsol, and corrected for its size", "program": "VASP 6.6.1, with our DFT code for the band gap and the permittivities, and pydefect 0.10.1 for the correction"}, "notes": ["Each charge's spin was chosen at a k-point that splits degenerate levels, and in PBEsol unless another came close there, so a higher one may be the true one. Only the nearest neighbours are listed, so longer bonds may be left out.", "The remaining notes are on the crystal's structure and ground state.", "The gap in r²SCAN is typically 20 to 30% too narrow, by our tests."], "caution": "Some of these results are doubtful; see the notes after them.", "structure": {"cell": {"a": 4.94, "b": 8.513, "c": 9.063}, "sites": [["Ga", "4a", 0.1811, 0.1495, 0], ["Ga", "4a", 0.1848, 0.8421, 0.1862], ["Al", "4a", 0.1787, 0.4659, 0.2016], ["Al", "4a", 0.1888, 0.1576, 0.4093], ["O", "4a", 0.0175, 0.6793, 0.0592], ["O", "4a", 0.0301, 0.3359, 0.0597], ["O", "4a", 0.0372, 0.0126, 0.5605], ["O", "4a", 0.1491, 0.8308, 0.8223], ["O", "4a", 0.1511, 0.5073, 0.7909], ["O", "4a", 0.1685, 0.155, 0.7954]], "relaxed_in": "r²SCAN", "starting_structure": "a calculated one from the Materials Project"}, "values": {"host_band_gap_eV": 5.28, "stable_charges": [1, 0, -1], "transition_levels": [{"charges": "+1/0", "above_valence_band_eV": 1.23, "below_conduction_band_eV": 4.05}, {"charges": "0/-1", "above_valence_band_eV": 1.95, "below_conduction_band_eV": 3.33}]}, "ground_state": {"method": "r²SCAN", "program": "our DFT code", "energy_above_hull_meV_per_atom": 30, "magnetic_order": "none"}, "notes_on_the_results": {"notes": ["Charges from +1 to −1 were calculated, in a supercell of 80 atoms whose images lie 9.8 Å apart. There, at one mean-value k-point, away from Γ, VASP relaxed 13 defect structures with PBEsol, and then, with r²SCAN, the best at each charge that the defect held. A relaxation stops, often at its first step in the second functional, once it is predicted to gain under 4 meV more in the first or 8 meV in the second, and that gain is counted. One that runs out of steps may have up to 50 meV left. The size correction (after Kumagai and Oba) uses a static permittivity of 13.6 to 15.5 by axis. Of three sites it is on the one that is lowest at a charge of −1, by 0.18 and 1.17 eV in PBEsol. Its other charges were started only there, and on another site its levels may differ. Of the six sites that O has, only three were calculated.", "VASP then ran HSE06 on three of the defect's structures and on the perfect cell, with the atoms held. Those are the states that were stable in r²SCAN or might become so, and the hybrid hasn't tested any other charge. The valence-band top is the perfect cell's highest level, moved by r²SCAN's step from its k-point to the true top, and the gap of 5.3 eV is HSE06's by our DFT code.", "As the Fermi level rises through the gap, the defect's charge goes from +1 to 0, then −1. (+1/0) lies 1.23 eV above the valence-band top and 4.05 eV below the conduction-band bottom. (0/−1) lies 1.95 eV above the valence-band top and 3.33 eV below the conduction-band bottom.", "Counting from the valence-band top, the study from r²SCAN's energies, in the same gap, has (+1/0) at 1.35 eV; (0/−1) at 2.09 eV.", "At a charge of −1, it has 2 Ga at 1.95 Å and 3 Al at 1.96 to 2.19 Å, where O had 2 Ga at 1.98 to 2.01 Å and 3 Al at 2.00 to 2.37 Å. At a charge of 0, with one unpaired electron and 67% of the atoms' spin on one N, it has 3 Al at 2.00 to 2.33 Å and 2 Ga at 2.01 to 2.05 Å, where O had 2 Ga at 1.98 to 2.01 Å and 3 Al at 2.00 to 2.37 Å. At a charge of +1, with two unpaired electrons and 68% of the atoms' spin on one N, it has 3 Al at 2.03 to 2.48 Å and 2 Ga at 2.08 to 2.25 Å, where O had 2 Ga at 1.98 to 2.01 Å and 3 Al at 2.00 to 2.37 Å.", "In the study in r²SCAN, the last hole at a charge of +1 is bound hardly more deeply, if at all, than one that traps itself in the perfect crystal, which gains 1.29 eV with its self-interaction avoided. So it may belong or pass to the host, and that charge may not be stable. HSE06 often makes so wide a gap too narrow, by a few tenths of an eV or, in the widest, by over 2 eV, so levels may lie further from one edge or both than is given, and one just inside the true gap may be missed.", "Another form of this crystal is 3 meV per atom lower, so this one may be unstable to a distortion that this supercell can't hold."], "on_the_method": {"known_error": "Only two deep acceptors' levels were checked, which were 0.06 and 0.13 eV deeper than measured."}}, "run_times": {"this_property": ["Our DFT code, r²SCAN single point (40 atoms, 24 k-points): 20 s on 4 vCPUs (AMD EPYC).", "Our DFT code, HSE06 single point with band energies (40 atoms, 16 k-points, bands at 1 k-point): 2.2 min on 16 vCPUs (AMD EPYC).", "Our DFT code, r²SCAN single point with band energies (40 atoms, 54 k-points, bands at 4 k-points): 14 s on 16 vCPUs (AMD EPYC).", "Our DFT code, r²SCAN DFPT Γ-point phonons, permittivity and Born charges with their ground state (40 atoms, 24 k-points, further k-points of its own for the field's response): 2.5 min on 16 vCPUs (AMD EPYC).", "pydefect, finite-size charge corrections, 14 runs: 2 to 3 s each on 4 vCPUs, summing to 37 s.", "Its runs, timed or not, include those on the perfect crystal, and the semilocal search for the defect's structures."]}}